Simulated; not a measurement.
{"formula": "BaAu6Ge3", "space_group": "R3", "property": "optical response and colour of a metal", "method": {"name": "r²SCAN", "program": "dft", "known_error": "In our tests on 21 metals, its reflectance near 633 nm missed the measured one by 4 percentage points in the median, but by 19 to 28 in copper, TiN and AuAl₂, and in an earlier test by 38 in VN."}, "notes": ["The spectrum is that of independent particles, without local fields or spin–orbit coupling. The free electrons' damping isn't calculated, but taken as 0.1 eV. The transitions between bands are smeared by 0.1 eV, and their lifetimes, which would smooth peaks and dips, are left out.", "A reflectance is a flat surface's at normal incidence, and the colour is that of its mirror reflection in daylight. They and ε are means over polarisations. The film is free-standing and has that mean ε, and the sunlight is AM1.5G. The sphere is far smaller than the wavelength, and a value for a range is a mean over photon energy. The dip is the lowest clear local minimum from 390 to 750 nm, and its place is only rough.", "r²SCAN puts the filled d bands of Au too high, so any transitions from them begin too low, in a true metal by some tenths of an eV.", "The lowest plasmon is taken as the first energy at which ε₁ rises through zero with an ε₂ under 2, or under 5 if that zero is sharp. The strongest peak of energy loss can lie far higher. Over 8 eV ε₁ often grazes zero, so the plasmon can be many eV wide, and another zero could have counted. Its energy hasn't been tested against measurement."], "values": {"unscreened_plasma_energy_of_free_electrons_eV": 3.53, "polarisation_of_plasmon_and_onset": "none, as they are those of the mean ε", "lowest_plasmon_eV": 11.0, "interband_onset_eV": null, "reflectance_percent": {"450 nm": 57, "550 nm": 59, "633 nm": 59, "650 nm": 58}, "permittivity_at_633_nm": {"ε1": -2.1, "ε2": 25}, "dip_in_reflectance": {"wavelength_nm": 700, "reflectance_percent": 55}, "interband_ε2": {"0.5 eV": 83, "0.75 eV": 41, "1 eV": 36, "1.25 eV": 29, "1.5 eV": 25, "2 eV": 24, "3 eV": 11, "5 eV": 5.8}, "plasmonic_quality_−ε1/ε2_at_633_nm": 0.09, "colour_CIELAB": {"L*": 81, "a*": 1, "b*": 2, "C*": 3}, "sunlight_absorbed_by_an_opaque_piece_percent": 39, "daylight_through_a_10_nm_film_percent": 23, "width_of_hyperbolic_range_eV": 0.0, "absorption_of_a_small_sphere_in_water_um2_per_um3": {"400 to 700 nm": 17, "700 to 1350 nm": 5.3}, "mean_interband_ε2_from_800_to_2500_nm": 38}, "structure": {"cell": {"a": 6.762, "c": 16.789}, "sites": [["Ba", "3a", 0, 0, 0], ["Au", "9b", 0.0099, 0.2586, 0.1764], ["Au", "9b", 0.1659, 0.3853, 0.3565], ["Ge", "3a", 0, 0, 0.298], ["Ge", "3a", 0, 0, 0.5446], ["Ge", "3a", 0, 0, 0.8103]], "relaxed_in": "r²SCAN", "starting_structure": "a calculated one from the Alexandria database"}, "ground_state": {"method": "r²SCAN", "program": "dft", "energy_above_hull_meV_per_atom": 119, "magnetic_order": "none"}, "notes_on_the_results": {"notes": ["The free electrons' plasma energy is 3.53 eV (3.5 across c and 3.6 along c). The mean ε₁ first rises through zero at 1.77 eV, but with an ε₂ of 22 that is too damped to count as a plasmon. The lowest zero that is sharp, or has little loss, is the plasmon at 11.00 eV.", "The mean ε₂ of the transitions between bands is already over 1 at 0.3 eV, the lowest energy that is looked at, so no onset is given. A clear window, in which it stays under 1 just above the plasmon, is looked for only where the plasmon lies under 5 eV.", "The absorption of a small sphere of it in water has no strong, clear peak between 0.5 and 5 eV, but rises to 81 μm² per μm³ by 5 eV. The sphere's plasmon needs ε₁ near −3.5 and a small ε₂.", "From 1.65 eV to 1.93 eV, ε₁ is negative for one polarisation and positive for another. But to count as hyperbolic it has to be larger in size than ε₂ in both, and no such range is 0.05 eV wide. Within that stretch it comes nearest at 1.80 eV, where ε is 2.4 + 23i across c and −3.8 + 21i along c."]}, "run_times": {"this_property": ["r²SCAN single point with independent-particle optics (10 atoms, 324 k-points, 153 bands, k·p interpolation between the k-points): 3.6 min on 4 vCPUs (Intel Xeon)."]}}